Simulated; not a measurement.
{"formula": "CaMg6ZnO8", "space_group": "P4/mmm", "property": "phonon spectrum", "method": {"name": "harmonic phonons by finite displacements in r²SCAN", "program": "The DFT code for the forces and phonopy 4.13 for the interpolation, with our own scripts for the force constants and sums", "known_error": "In our tests of r²SCAN on insulators without moments, the highest optical frequency at Γ, without any longitudinal shift, was typically 1.3% from the measured one (91 crystals) and the entropy at 298 K 1.2% (62), with nine in ten within about 6 and 4%, but one soft polar mode was 30% too low."}, "notes": ["The force constants are from frozen waves at 8 distinct wavevectors, on a superlattice that is at least 12 Å across.", "The LO–TO splitting is from Born charges and ε∞ found by perturbation theory with r²SCAN.", "The optical frequencies at Γ are without the shift of the longitudinal modes.", "The sums over the modes are given whether or not the crystal survives to each temperature, and leave out anharmonicity and thermal expansion.", "An instability between the calculated wavevectors could be missed, as could a weak one to a uniform strain.", "The Debye temperature is that of a Debye spectrum with the same mean frequency, and can lie far from the usual one, which rests on the sound waves.", "The dispersion's lines are in the reciprocal axes of the conventional cell, and run from Γ up to the wave that doubles the primitive cell. A point with * is interpolated, which is least sure for the lowest branches, and can make a real mode imaginary. At ζ = 0 the longitudinal modes have their shift for that direction.", "The remaining notes are on the crystal's structure and ground state.", "The gap in r²SCAN is typically 20 to 30% too narrow, by our tests."], "values": {"has_imaginary_modes": false, "highest_frequency_cm-1": 719, "optical_frequencies_at_gamma_cm-1": [143, 143, 200, 200, 205, 207, 207, 267, 267, 272, 273, 289, 290, 290, 300, 309, 309, 314, 314, 314, 321, 321, 326, 326, 331, 347, 347, 356, 356, 363, 388, 405, 405, 441, 441, 463, 473, 475, 490, 490, 548, 584, 624, 624, 643], "highest_longitudinal_frequency_at_gamma_cm-1": 712, "frequencies_at_zone_boundary_cm-1": {"Z": [96, 96, 111, 111, 152, 176, 179, 179, 233, 233, 246, 259, 268, 268, 285, 290, 290, 293, 293, 300, 306, 306, 319, 336, 336, 338, 338, 353, 353, 353, 353, 362, 381, 381, 384, 456, 456, 467, 469, 477, 486, 486, 499, 570, 624, 624, 669, 686], "X": [134, 158, 164, 197, 202, 205, 207, 216, 231, 250, 264, 274, 276, 289, 290, 291, 292, 299, 310, 311, 312, 315, 320, 325, 342, 346, 360, 362, 363, 364, 371, 390, 391, 410, 410, 421, 436, 443, 466, 503, 531, 531, 544, 554, 560, 605, 621, 687], "R": [139, 161, 181, 182, 196, 201, 209, 227, 248, 251, 253, 261, 270, 286, 288, 301, 305, 310, 312, 316, 318, 321, 321, 324, 333, 334, 337, 357, 361, 370, 372, 379, 399, 400, 416, 423, 428, 436, 478, 503, 506, 533, 548, 548, 579, 614, 621, 691], "M": [148, 148, 196, 200, 219, 226, 227, 227, 241, 241, 242, 245, 245, 257, 257, 259, 287, 287, 297, 300, 300, 300, 302, 309, 315, 315, 342, 347, 356, 356, 420, 420, 426, 456, 468, 485, 485, 514, 520, 526, 526, 534, 538, 538, 539, 584, 590, 700], "A": [149, 149, 202, 202, 203, 214, 222, 225, 244, 244, 252, 252, 258, 259, 266, 271, 271, 274, 274, 295, 296, 296, 296, 296, 300, 346, 353, 389, 396, 396, 410, 410, 424, 444, 450, 460, 461, 461, 515, 515, 535, 543, 544, 558, 558, 584, 599, 701]}, "dispersion_cm-1": {"(ζ, 0, 0)": {"ζ = 0": [0, 0, 0, 143, 146, 200, 205, 205, 207, 207, 267, 267, 272, 273, 289, 290, 300, 308, 309, 314, 314, 314, 321, 321, 326, 326, 331, 346, 347, 356, 356, 363, 388, 405, 405, 441, 441, 463, 473, 475, 490, 490, 536, 548, 584, 624, 643, 712], "ζ = 1/4*": [100, 103, 132, 159, 182, 196, 212, 218, 236, 243, 243, 271, 277, 282, 282, 287, 299, 302, 303, 304, 312, 318, 319, 333, 338, 341, 344, 345, 353, 363, 371, 371, 394, 401, 406, 426, 431, 462, 477, 493, 504, 509, 528, 548, 580, 624, 627, 707], "ζ = 1/2": [134, 158, 164, 197, 202, 205, 207, 216, 231, 250, 264, 274, 276, 289, 290, 291, 292, 299, 310, 311, 312, 315, 320, 325, 342, 346, 360, 362, 363, 364, 371, 390, 391, 410, 410, 421, 436, 443, 466, 503, 531, 531, 544, 554, 560, 605, 621, 687]}, "(ζ, ζ, 0)": {"ζ = 0": [0, 0, 0, 143, 146, 200, 205, 205, 207, 207, 267, 267, 272, 273, 289, 290, 300, 308, 309, 314, 314, 314, 321, 321, 326, 326, 331, 346, 347, 356, 356, 363, 388, 405, 405, 441, 441, 463, 473, 475, 490, 490, 536, 548, 584, 624, 643, 712], "ζ = 1/4": [111, 143, 155, 170, 214, 216, 227, 232, 234, 244, 246, 258, 262, 263, 280, 283, 285, 287, 295, 302, 311, 313, 329, 331, 339, 340, 349, 352, 357, 364, 367, 391, 403, 418, 422, 435, 448, 459, 481, 499, 515, 519, 538, 545, 578, 607, 617, 715], "ζ = 1/2": [148, 148, 196, 200, 219, 226, 227, 227, 241, 241, 242, 245, 245, 257, 257, 259, 287, 287, 297, 300, 300, 300, 302, 309, 315, 315, 342, 347, 356, 356, 420, 420, 426, 456, 468, 485, 485, 514, 520, 526, 526, 534, 538, 538, 539, 584, 590, 700]}, "(0, 0, ζ)": {"ζ = 0": [0, 0, 0, 143, 143, 200, 200, 207, 207, 211, 267, 267, 272, 282, 290, 290, 292, 300, 309, 309, 314, 314, 314, 321, 321, 326, 326, 331, 347, 347, 356, 356, 386, 405, 405, 441, 441, 459, 473, 475, 490, 490, 502, 584, 624, 624, 643, 700], "ζ = 1/4*": [55, 55, 84, 135, 135, 185, 185, 215, 223, 223, 249, 268, 268, 275, 278, 291, 291, 299, 299, 300, 310, 310, 325, 330, 330, 334, 334, 345, 348, 348, 355, 355, 386, 393, 393, 450, 450, 462, 472, 476, 488, 488, 501, 576, 624, 624, 654, 695], "ζ = 1/2": [96, 96, 111, 111, 152, 176, 179, 179, 233, 233, 246, 259, 268, 268, 285, 290, 290, 293, 293, 300, 306, 306, 319, 336, 336, 338, 338, 353, 353, 353, 353, 362, 381, 381, 384, 456, 456, 467, 469, 477, 486, 486, 499, 570, 624, 624, 669, 686]}}, "density_of_states": {"bin_width_cm-1": 40, "percent_of_modes": [0, 0, 1, 4, 4, 9, 12, 16, 13, 7, 7, 5, 6, 6, 3, 3, 0, 2]}, "mean_frequency_cm-1": 355, "mean_frequency_by_element_cm-1": {"Ca": 330, "Mg": 312, "Zn": 188, "O": 411}, "debye_temperature_of_the_mean_frequency_K": 681, "widest_gap_cm-1": 17, "branch_groups": [{"branches": 47, "range_cm-1": [0, 669], "kinetic_energy_percent": {"O": 49, "Mg": 38}}, {"branches": 1, "range_cm-1": [686, 719], "kinetic_energy_percent": {"O": 83}}], "zero_point_energy_meV_per_atom": 66.0, "vibrational_free_energy_meV_per_atom": {"50 K": 66, "100 K": 65, "200 K": 59, "298 K": 46, "600 K": -32, "1000 K": -190}, "vibrational_entropy_J_per_K_mol_atoms": {"50 K": 0.3, "100 K": 2.4, "200 K": 9.6, "298 K": 16.5, "600 K": 31.7, "1000 K": 43.9}, "isochoric_heat_capacity_J_per_K_mol_atoms": {"50 K": 1.0, "100 K": 6.0, "200 K": 15.1, "298 K": 19.4, "600 K": 23.3, "1000 K": 24.3}, "isochoric_specific_heat_at_298_K_J_per_g_K": 0.819, "mean_on_site_force_constant_N_per_m": {"Ca": 300, "Mg": 154, "Zn": 166, "O": 175}, "rms_displacement_along_one_axis_at_298_K_Å": {"Ca": 0.057, "Mg": 0.07, "Zn": 0.069, "O": 0.07}, "rms_displacement_along_one_axis_at_0_K_Å": {"Ca": 0.039, "Mg": 0.05, "Zn": 0.04, "O": 0.054}, "rms_displacement_by_axis_at_298_K_Å": {"Ca": {"c": 0.062, "perpendicular to c": 0.054}, "Mg": {"c": 0.067, "perpendicular to c": 0.071}, "Zn": {"c": 0.057, "perpendicular to c": 0.074}, "O": {"c": 0.069, "perpendicular to c": 0.071}}}, "structure": {"cell": {"a": 4.339, "c": 8.529}, "sites": [["Ca", "1a", 0, 0, 0], ["Mg", "1c", 0.5, 0.5, 0], ["Mg", "1d", 0.5, 0.5, 0.5], ["Mg", "4i", 0, 0.5, 0.2573], ["Zn", "1b", 0, 0, 0.5], ["O", "2e", 0, 0.5, 0.5], ["O", "2f", 0, 0.5, 0], ["O", "2g", 0, 0, 0.2635], ["O", "2h", 0.5, 0.5, 0.251]], "relaxed_in": "r²SCAN", "starting_structure": "a calculated one from the Alexandria database"}, "ground_state": {"method": "r²SCAN", "program": "dft", "energy_above_hull_meV_per_atom": 88, "magnetic_order": "none"}, "notes_on_the_results": {"notes": ["The zone's boundary is listed only where a wave doubles the cell. The softest mode there has 55% of its kinetic energy on Zn, 26% on Mg and 19% on O, and moves the atoms mostly perpendicular to c. Zn moves furthest."]}, "run_times": {"this_property": ["r²SCAN single point, 19 runs (16 atoms, 64 k-points): 9 to 19 s each on 4 vCPUs, summing to 4.2 min.", "r²SCAN single point, 45 runs: from 6 s (32 atoms, 32 k-points) to 37 s (64 atoms, 16 k-points) on 16 vCPUs, summing to 13 min.", "r²SCAN DFPT permittivity and Born charges with their ground state (16 atoms, 64 k-points, further k-points of its own for the field's response): 28 s on 16 vCPUs (Intel Xeon).", "phonopy, phonon spectrum and thermal properties from given force constants (16 atoms): 4 s on 4 vCPUs (Intel Xeon).", "phonopy, phonon density of states from given force constants (16 atoms): 2 s on 4 vCPUs (Intel Xeon).", "phonopy, phonon dispersion from given force constants (16 atoms): 1 s on 4 vCPUs (Intel Xeon).", "Together these used 4.0 vCPU-hours."]}}